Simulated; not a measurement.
{"formula": "Hf4InGaC2", "space_group": "P-6m2", "property": "electric field gradients and quadrupole couplings", "method": {"name": "r²SCAN", "program": "dft", "known_error": "In our tests on 74 crystals, 83 quadrupole couplings of various elements lay typically 10% from the measured ones, and within 25% four times in five, though small ones can be far off."}, "notes": ["The gradients are for atoms at rest. Vzz is the tensor's principal value of largest size. A coupling is the size of eQVzz/h, for the isotope's tabulated quadrupole moment Q (Stone, IAEA, INDC(NDS)-0833, 2021). A site's number counts its element's sites in the structure's order.", "Spin–orbit coupling is left out, which can move the gradients at and beside Hf and In. In our tests it moved some heavy elements' by next to nothing, and Bi's in Bi₂Se₃ by over half."], "caution": "Some of these results are doubtful; see the notes after them.", "values": {"sites": {"Hf1": {"Vzz_1e21_V_per_m2": 7.24, "asymmetry": 0.0, "isotope": "177Hf", "quadrupole_coupling_size_MHz": 590, "highest_NQR_line_MHz": 126}, "Hf2": {"Vzz_1e21_V_per_m2": 11.3, "asymmetry": 0.0, "isotope": "177Hf", "quadrupole_coupling_size_MHz": 921, "highest_NQR_line_MHz": 197}, "In": {"Vzz_1e21_V_per_m2": -25.7, "asymmetry": 0.0, "isotope": "115In", "quadrupole_coupling_size_MHz": 479, "highest_NQR_line_MHz": 79.9}, "Ga": {"Vzz_1e21_V_per_m2": -17.1, "asymmetry": 0.0, "Vzz_axis": "along c", "isotope": "69Ga", "quadrupole_coupling_size_MHz": 70.7, "highest_NQR_line_MHz": 35.3}, "C": {"Vzz_1e21_V_per_m2": 0.27, "asymmetry": 0.0}}}, "structure": {"cell": {"a": 3.297, "c": 14.361}, "sites": [["Hf", "2g", 0, 0, 0.3443], ["Hf", "2h", "1/3", "2/3", 0.1726], ["In", "1a", 0, 0, 0], ["Ga", "1d", "1/3", "2/3", 0.5], ["C", "2i", "2/3", "1/3", 0.2576]], "relaxed_in": "r²SCAN", "starting_structure": "a calculated one from the Open Quantum Materials Database"}, "ground_state": {"method": "r²SCAN", "program": "dft", "energy_above_hull_meV_per_atom": 21, "magnetic_order": "none"}, "notes_on_the_results": {"notes": ["By Löwdin's projections, Ga's p orbital along the axis of Vzz holds 1.08 electrons, and the two across it 0.63 each on average. These counts move charge from anions to cations, so they compare only between sites with like neighbours, and to about 0.03 electron. In our tests such counts followed large changes of a gradient, but not always those of about 10%.", "At Hf1, Hf2, In and C, a coarser mesh of k-points may change the gradient by up to a quarter, or by 0.04 × 10²¹ V/m² where it is small."]}, "run_times": {"this_property": ["r²SCAN single point with electric field gradients (8 atoms, 3,750 k-points): 25 s on 16 vCPUs (AMD EPYC).", "r²SCAN single point with electric field gradients (8 atoms, 1,805 k-points): 36 s on 4 vCPUs (AMD EPYC).", "r²SCAN single point (8 atoms, 900 k-points): 35 s on 4 vCPUs (AMD EPYC).", "Together these used 11 vCPU-minutes."]}}